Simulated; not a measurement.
{"formula": "ThB2C", "space_group": "R-3m", "property": "orbital make-up of the electronic states", "method": {"name": "r²SCAN, with Löwdin's projections of the states", "program": "our DFT code", "known_error": "In our tests on 61 crystals, our DFT code and VASP agreed within 0.05 eV on a centre and 1 point on a share nine times in ten, but another choice of orbitals often changes a share by 10 to 60% of itself, and typically moves a centre by 0.1 eV, or by 0.3 for an early metal's d and 0.7 for a metal's p."}, "notes": ["Our DFT code projects the states on free atoms' orbitals, made orthogonal by Löwdin's method, and our own script averages over energy, so counts and shares are approximate.", "A shell's centre is the mean energy of the middle 80% of its filled states, over all its element's atoms, and its marks are the means around their 10% and 90% points. Its count includes its share of the bonds, so a formally empty shell has one too.", "Energies are from the Fermi level, and states are counted down to −12 eV, or −17 for Th 6d, B 2p and C 2p. A shell may have gaps between its marks, so its centre is a mean and needn't be a level. Weight in a distant band can pull a mark far out, and the centre too.", "Densities of states are of both spins, and are converged to about 5%, except beside narrow peaks and in dips. Those at the Fermi level are averaged over about 0.1 eV, so beside a steep edge they take in its tail.", "The rest of the states lies in shells that aren't named, such as most elements' outer s, or in no orbital, as between the atoms. Most metals' empty p shells aren't projected on, so their neighbours' counts and shares take in part of that weight.", "The d shell of Th is wide enough to take in part of the neighbours' states, so its weight in the filled states and at the Fermi level can be too high.", "The f shell of Th is empty in the free atom, so its count is mixed in from other states, and its weight in the filled states and at the Fermi level depends much on the projection.", "These states are calculated without spin–orbit coupling, which would split Th 5f and Th 6d."], "structure": {"cell": {"a": 6.7, "c": 11.484}, "sites": [["Th", "3a", 0, 0, 0], ["Th", "6c", 0, 0, 0.3157], ["B", "18g", 0.2767, 0, 0.5], ["C", "9d", 0.5, 0, 0.5]], "relaxed_in": "r²SCAN", "starting_structure": "a calculated one from the Materials Project"}, "values": {"filled_shells": {"Th 6d": {"electrons_per_atom": 2.3, "centre_eV": -4.0, "lower_mark_eV": -11.0, "upper_mark_eV": -0.9}, "Th 5f": {"electrons_per_atom": 0.6, "centre_eV": -2.22, "lower_mark_eV": -6.3, "upper_mark_eV": -0.4}, "B 2p": {"electrons_per_atom": 2.3, "centre_eV": -4.78, "lower_mark_eV": -10.0, "upper_mark_eV": -1.6}, "C 2p": {"electrons_per_atom": 3.2, "centre_eV": -5.09, "lower_mark_eV": -9.7, "upper_mark_eV": -1.7}}, "states_at_the_fermi_level_per_eV_per_atom": 0.17, "mean_states_per_eV_per_atom_in_ranges_from_the_fermi_level": {"−1.5 to 0 eV": 0.24, "−0.3 to 0 eV": 0.13, "0 to 0.3 eV": 0.23, "0 to 1.5 eV": 0.41}, "shares_at_the_fermi_level_percent": {"Th 6d": 31, "Th 5f": 28, "B 2p": 21, "C 2p": 12, "the rest": 8}, "states_at_the_fermi_level_per_eV_per_atom_of_its_element": {"Th 6d": 0.21, "Th 5f": 0.19, "B 2p": 0.071, "C 2p": 0.084}}, "ground_state": {"method": "r²SCAN", "program": "our DFT code", "energy_above_hull_meV_per_atom": 0, "magnetic_order": "none"}, "notes_on_the_results": {"notes": ["Within 1.5 eV of the Fermi level the density of states, per eV and atom and averaged over about 0.1 eV, is highest (0.55) at +0.70 eV. Within 1.5 eV of the Fermi level it is lowest (0.11) at −0.15 eV."]}, "run_times": {"this_property": ["Our DFT code, r²SCAN single point with density of states (12 atoms, 7×7×7 k-mesh, 13×13×13 k-mesh for the density of states): 13 s on 16 vCPUs (AMD EPYC)."]}}